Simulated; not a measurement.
{"formula": "PdCu6Au5", "space_group": "Immm", "property": "relaxed structure and formation energy", "method": {"name": "r²SCAN", "program": "our DFT code", "known_error": "On alloys and other crystals with few anions or none in our tests, it missed measured formation enthalpies by 0.05 eV per atom and volumes by 1.5% on average. Its competing phases and elements may have used any of our builds. Put on one zero, their energies agreed within 0.13 meV per atom in nine of ten, but about one magnetic run in fifty ended in another state."}, "notes": ["A learned potential took the relaxation's first steps, and DFT finished it. No distortion of lower symmetry was looked for, except any that an order of spins or orbitals brings, so the crystal may be unstable against one.", "The values with spin–orbit coupling rest on a further run, with no atom moved. All the others leave it out. In our tests on six compounds, our DFT code and VASP differed by 0.01 eV per atom on average in the coupling's effect on the formation energy.", "The hull is built from a list of measured and predicted phases of these elements, in the same method. Most of those were relaxed by a learned potential and then loosely by DFT, which in a few left the potential's cell as it was.", "In our tests the cohesive energies of 22 transition metals missed by 0.4 eV per atom on average, and a compound carries its elements' errors in proportion.", "The states at the Fermi level are averaged over about 0.1 eV.", "A label such as Cu1 counts that element's sites, in the structure's order.", "The formation energy is relative to fcc Pd (ferromagnetic in r²SCAN, unlike the real metal; the moments lower that metal by about 10 meV per Pd atom), fcc Cu and fcc Au.", "Our list of phases has no other structure of this formula, so none was compared."], "values": {"formation_energy_eV_per_atom": -0.088, "energy_above_hull_meV_per_atom": 0, "cohesive_energy_eV_per_atom": 3.8, "band_gap_eV": 0.0, "states_at_fermi_level_per_eV_per_atom": 0.24, "unenhanced_sommerfeld_coefficient_mJ_per_K2_per_mol_of_atoms": 0.57, "density_g_per_cm3": 14.26, "volume_Å3_per_atom": 14.29, "magnetic_order": "none", "formation_energy_with_spin_orbit_eV_per_atom": -0.101, "band_gap_with_spin_orbit_eV": 0.0, "states_at_fermi_level_with_spin_orbit_per_eV_per_atom": 0.25, "dimensions_of_bonding": 3, "is_polar": false, "nearest_neighbours_Å": {"Cu–Au": 2.66, "Pd–Cu": 2.67}, "neighbours": {"Pd": "8 Cu (4 at 2.67 and 4 at 2.68 Å) and 4 Au at 2.79 Å [cuboctahedron]", "Cu1": "6 Au (2 at 2.66, 2 at 2.70 and 2 at 2.71 Å), 2 Pd at 2.68 Å and 4 Cu at 2.80 Å [cuboctahedron]", "Cu2": "1 Pd at 2.67 Å, 7 Au at 2.68 to 2.73 Å and 4 Cu (2 at 2.80 and 2 at 2.83 Å) [cuboctahedron]", "Au1": "8 Cu (4 at 2.68 and 4 at 2.70 Å) and 4 Au at 2.81 Å [cuboctahedron]", "Au2": "8 Cu (2 at 2.69, 4 at 2.70 and 2 at 2.71 Å) and 4 Au (2 at 2.81 and 2 at 2.82 Å) [cuboctahedron]", "Au3": "8 Cu (2 at 2.66, 4 at 2.68 and 2 at 2.73 Å), 2 Pd at 2.79 Å and 2 Au at 2.82 Å [cuboctahedron]"}, "shortest_distances_of_other_pairs_Å": {"Pd–Pd": 3.97}, "lowest_mixture_of_other_formulas": [{"formula": "CuAu", "space_group": "P4/mmm", "share_of_atoms": 0.5, "formation_energy_eV_per_atom": -0.055, "structure_is_from": "the Materials Project"}, {"formula": "PdCu3Au2", "space_group": "P4/nmm", "share_of_atoms": 0.5, "formation_energy_eV_per_atom": -0.115, "structure_is_from": "our own calculations"}], "energy_above_that_mixture_meV_per_atom": -3}, "structure": {"cell": {"a": 3.972, "b": 7.251, "c": 11.907}, "sites": [["Pd", "2a", 0, 0, 0], ["Cu", "4h", 0, 0.2526, 0.5], ["Cu", "8l", 0, 0.2485, 0.1652], ["Au", "2d", 0.5, 0, 0.5], ["Au", "4i", 0, 0, 0.3327], ["Au", "4j", 0.5, 0, 0.1645]], "relaxed_in": "r²SCAN", "before_relaxation": {"source": "a calculated one from the Alexandria database", "space_group": "Immm", "cell": {"a": 4.051, "b": 7.269, "c": 12.088}, "sites": [["Pd", "2a", 0, 0, 0], ["Cu", "4h", 0, 0.2529, 0.5], ["Cu", "8l", 0, 0.2484, 0.1653], ["Au", "2d", 0.5, 0, 0.5], ["Au", "4i", 0, 0, 0.3327], ["Au", "4j", 0.5, 0, 0.1646]]}}, "notes_on_the_results": {"notes": ["The relaxed crystal is itself among the listed phases, one from Alexandria.", "No lower state came from starting with parallel spins."]}, "run_times": {"relaxation_and_ground_state": ["The learned potential PET-MAD, first guess at the structure, which DFT may not use (12 atoms): 16 s on 4 vCPUs (Intel Xeon).", "Our DFT code, r²SCAN single point, 4 runs (12 atoms): from 17 s (48 k-points, spin-polarised) to 44 s (189 k-points, spin-polarised, light settings) on 4 vCPUs (Intel Xeon), summing to 1.9 min.", "Our DFT code, r²SCAN single point (12 atoms, 540 k-points): 18 s on 16 vCPUs (Intel Xeon).", "Our DFT code, r²SCAN relaxation (12 atoms, 240 k-points, 6 steps): 15 s on 16 vCPUs (Intel Xeon).", "Our DFT code, r²SCAN single point with band energies (12 atoms, 300 k-points, bands at 192 k-points): 31 s on 16 vCPUs (Intel Xeon).", "Our DFT code, r²SCAN single point with density of states (12 atoms, 128 k-points, 1,024-point k-mesh for the density of states): 17 s on 16 vCPUs (Intel Xeon).", "Our DFT code, r²SCAN+SOC single point with density of states (12 atoms, 128 k-points, 1,024-point k-mesh for the density of states): 58 s on 16 vCPUs (Intel Xeon).", "Together these used 46 vCPU-minutes."]}}